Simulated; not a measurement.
{"formula": "K3CaHAs2O8", "space_group": "C2/m", "property": "band gap under pressure", "method": {"name": "r²SCAN, from cells of slightly less and more volume with the shape and atoms relaxed, at 0 K", "program": "dft", "known_error": "In our tests of r²SCAN on nine mostly stiff crystals without moments, the gap's dE/d ln V was on average 1.0 eV from the measured one and its dE/dP 7 meV per GPa, though a soft crystal's error per GPa can be many times that."}, "notes": ["The remaining notes are on the crystal's structure and ground state.", "The gap in r²SCAN is typically 20 to 30% too narrow, by our tests."], "values": {"gap_slope_with_pressure_meV_per_GPa": 80.1, "gap_slope_with_log_volume_eV": -4.2, "least_direct_gap_slope_with_log_volume_eV": -4.2, "hydrostatic_bulk_modulus_GPa": 52.4}, "structure": {"cell": {"a": 10.191, "b": 5.899, "c": 7.564, "beta": 94.18}, "sites": [["K", "2a", 0, 0, 0], ["K", "4i", 0.335, 0, 0.3178], ["Ca", "2c", 0, 0, 0.5], ["H", "2b", 0, 0.5, 0], ["As", "4i", 0.3342, 0, 0.7558], ["O", "4i", 0.1695, 0, 0.7281], ["O", "4i", 0.3813, 0, 0.9781], ["O", "8j", 0.1025, 0.2668, 0.3347]], "relaxed_in": "r²SCAN", "starting_structure": "a calculated one from the Open Quantum Materials Database"}, "ground_state": {"method": "r²SCAN", "program": "dft", "energy_above_hull_meV_per_atom": 0, "band_gap_eV": 4.82, "magnetic_order": "none"}, "notes_on_the_results": {"notes": ["With 2% less and more volume (steps of 0.02 in ln V), and the shape and atoms relaxed, the pressure changes by +1.10 and −0.99 GPa, which is a bulk modulus of 52.4 GPa. Each 1% of volume changes a by 0.28%, b by 0.34% and c by 0.39%, and the angles too.", "The r²SCAN gap changes by +84 meV when squeezed and by −84 meV when stretched, so dE/d ln V is −4.20 eV and dE/dP is 80.1 meV per GPa.", "The gap stays direct, so the least direct gap has nearly the same slope."]}, "run_times": {"this_property": ["r²SCAN relaxation in a fixed cell, 7 runs (15 atoms, 180 k-points): from 6 s (2 steps) to 32 s (5 steps) on 16 vCPUs, summing to 2.1 min.", "r²SCAN single point with band energies, 2 runs (15 atoms, 48 k-points, bands at 49 k-points): 28 s each on 4 vCPUs (Intel Xeon).", "r²SCAN single point with band energies (15 atoms, 48 k-points, bands at 58 k-points): 24 s on 16 vCPUs (Intel Xeon).", "Together these used 44 vCPU-minutes."]}}